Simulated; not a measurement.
{"material": "amorphous SiO₂/largely crystalline HfO₂ with an oxide layer of 75% Gd and 25% Mg", "family": "dipole layers between amorphous silica and largely crystalline hafnia", "design": {"dopant": "Gd", "codopant": "Mg", "share": 25}, "added_cations_1e14_per_cm2": {"Gd": 5.44, "Mg": 1.81}, "method": "Learned potentials made this structure. NEP89 quenched the two films, and PET-MAD relaxed them, and then, with every mass set to 25 u, melted the middle of the stack at 5000 K, held it at 3200 K for 4.5 ps, cooled it to 1400 K in 9 ps and then to 100 K, and relaxed it. r²SCAN in VASP at 420 eV (PAW, Γ point, dipole correction) then relaxed it for up to 12 steps, towards 0.12 eV/Å. Atoms tagged 0 stayed where the potentials put them, and those tagged 2 moved as one body. A threshold shift is the vacuum step of a blank, which is the same stack with a layer of HfO₂, less this stack's. The learned potential is poor for open 4f shells, so it melted Y in place of Gd, and only the DFT relaxation tells the two apart. There Gd is trivalent, with its 4f electrons held in the core, so their levels are left out of the gap. Our DFT code has no PAW file of Eu, Gd or Yb with 4f in the core, so VASP calculated these cells. The undoped ones are our DFT code's.", "check_against_measurements": "This method missed its check: for six elements, differences between mean shifts were 0.32 V off, where 0.25 was allowed and predicting no change gives 0.44. That supports a large change's direction, and not its size. The other quantities are unchecked. Measured with Gd alone, in other stacks: about −0.35 V from a cap of unknown dose, though +0.11 V without the gate's silicon overlayer (Caraveo-Frescas et al., Applied Physics Letters, 2012).", "limits": "There is no silicon channel, gate metal or fixed charge, and the layer was put at the interface by hand. The potentials have no explicit long-range electrostatics. PET-MAD's energies favour large dipoles more than r²SCAN's do, so it probably exaggerates differences between layers. The slab's free faces can set its gap. The melt's height is fixed by an assumed volume for each oxide, which the added thickness mostly repeats.", "note": "This is one small glass. Its step scatters from glass to glass by 0.6 to 1.2 V, depending on the layer, so only the mean of many is a prediction. A state's shares are of its weight inside VASP's PAW spheres, and another division would give other shares.", "zero_of_the_shifts": "The blank only adds HfO₂ to HfO₂, which should shift nothing, yet its vacuum step lies 0.26 ± 0.05 V from that of the stack with no layer, for an unknown cause. So the zero of these shifts is unsure by about that much, and those from the blank were mostly more negative than the measured ones.", "threshold_shift_of_all_cells_V": {"mean": -0.456, "standard_error": 0.075, "cells": 126, "mean_from_the_stack_with_no_layer": -0.186}, "r2SCAN": {"vacuum_step_hafnia_less_silica_eV": -0.397, "slab_gap_eV": 3.813, "highest_filled_state_shares": {"O": 0.92, "Si": 0.0, "Hf": 0.07, "Gd": 0.01, "Mg": 0.0}, "lowest_empty_state_shares": {"O": 0.22, "Si": 0.01, "Hf": 0.69, "Gd": 0.08, "Mg": 0.01}, "threshold_shift_V": -0.893, "largest_force_left_eV_per_angstrom": 0.219, "dopants": {"Gd": {"effective_coordination_number": 5.71, "oxygen_bond_angstrom": 2.323, "share_of_its_oxygens_on_Si": 0.35, "share_of_its_oxygens_on_Hf": 0.81}, "Mg": {"effective_coordination_number": 3.56, "oxygen_bond_angstrom": 1.972, "share_of_its_oxygens_on_Si": 0.57, "share_of_its_oxygens_on_Hf": 0.86}}, "Si_O_Si_bridges": 41, "oxygens_on_one_Si": 14, "O_O_bonds": 0}, "structure_from_the_learned_potentials": {"cell_angstrom": [10.5, 10.5, 29.0], "elements": "O O O Si O Si Si Si Si O O O Si O O Si O O Si O Si O O Si O Si O Si O Si O O O O O Si O O Si O Si O O O O O O Si O O O O O O O Si O Si Si Si Si O Si O O O O O Si O O O O Hf O Hf Hf O O O O O O O O O Hf Hf O O O Hf O Hf O O O O Hf O Hf O O O Hf O Hf Hf O O O O Hf Hf Hf O Hf Hf O Hf O O O Hf Hf Hf O O O Hf O Hf O O O O O O O O Hf O O O Gd O O O O Mg Gd O Gd O O O O Gd O Gd Mg O Gd", "tags": "1010011110010111110000110000100011111101010100100001000111101011010101002212212212222111212111222221221121112122122111121111221212211121211112221111111111111111111", "positions_angstrom": [[1.821, 4.805, 12.815], [8.64, 5.703, 7.556], [2.021, 9.728, 9.102], [5.654, 4.928, 6.746], [6.681, 10.021, 8.855], [5.339, 0.324, 8.57], [2.33, 0.975, 14.897], [2.96, 4.481, 11.741], [1.528, 4.783, 9.271], [6.353, 4.644, 8.192], [8.553, 8.902, 7.437], [8.419, 2.095, 16.159], [1.719, 0.686, 8.537], [8.286, 8.234, 14.879], [9.818, 6.709, 10.779], [8.757, 9.286, 13.7], [4.718, 0.761, 10.003], [10.297, 9.626, 13.766], [2.967, 1.622, 5.967], [2.766, 3.223, 5.656], [8.082, 9.222, 8.935], [2.188, 3.916, 8.025], [7.625, 7.823, 9.757], [1.976, 1.685, 11.346], [8.873, 7.211, 5.408], [7.969, 4.474, 8.402], [9.904, 9.843, 5.396], [2.728, 4.519, 6.61], [0.33, 4.267, 10.277], [0.227, 0.651, 5.937], [0.451, 7.987, 6.778], [4.494, 1.259, 5.474], [2.738, 5.166, 10.284], [9.304, 9.444, 10.048], [8.302, 4.586, 9.964], [3.328, 8.823, 8.83], [1.512, 1.679, 9.781], [9.188, 4.841, 12.459], [8.563, 2.838, 6.014], [2.746, 0.266, 11.651], [8.208, 5.837, 5.985], [4.828, 5.166, 14.759], [2.876, 1.287, 7.562], [6.425, 6.501, 13.155], [8.455, 3.114, 7.628], [5.592, 3.574, 5.88], [0.763, 1.978, 12.313], [9.53, 8.482, 6.224], [0.432, 0.506, 7.553], [6.58, 5.996, 5.937], [1.726, 0.815, 5.275], [3.998, 8.78, 10.37], [4.114, 5.325, 6.871], [0.811, 6.047, 8.564], [7.326, 1.817, 5.599], [8.854, 8.01, 10.8], [5.235, 10.34, 12.434], [4.205, 10.234, 11.17], [6.071, 0.429, 13.716], [1.43, 6.865, 7.312], [4.853, 6.157, 13.387], [1.761, 5.754, 6.161], [9.543, 5.091, 10.877], [3.131, 2.857, 11.56], [8.563, 4.352, 5.329], [4.432, 4.885, 12.347], [5.712, 1.647, 7.713], [4.403, 9.642, 7.918], [5.797, 2.002, 6.142], [8.542, 8.204, 12.393], [2.737, 7.598, 7.942], [9.898, 2.016, 5.633], [8.22, 3.025, 21.911], [9.694, 10.024, 23.296], [2.79, 0.786, 16.489], [9.696, 3.024, 23.296], [1.856, 8.274, 22.193], [1.517, 6.554, 18.255], [0.49, 4.772, 23.664], [2.97, 6.524, 21.908], [0.67, 2.047, 17.746], [5.69, 6.526, 21.714], [8.548, 1.276, 23.724], [3.297, 4.774, 23.722], [8.218, 6.528, 21.912], [6.821, 10.454, 17.706], [5.656, 2.982, 19.621], [2.896, 5.064, 18.582], [0.489, 8.275, 23.667], [9.604, 6.496, 17.173], [5.689, 10.025, 21.715], [2.748, 0.776, 18.577], [4.488, 6.318, 17.97], [0.879, 6.302, 16.243], [0.443, 3.024, 21.708], [5.738, 1.274, 23.671], [2.972, 3.025, 21.908], [8.549, 8.277, 23.725], [4.443, 3.023, 23.298], [1.535, 4.643, 20.057], [7.107, 1.276, 22.2], [3.296, 1.275, 23.721], [0.152, 4.177, 15.83], [9.235, 8.194, 19.457], [7.108, 4.775, 22.198], [6.21, 3.041, 17.567], [5.854, 6.264, 19.557], [1.862, 3.066, 16.422], [0.44, 10.023, 21.709], [9.548, 4.249, 18.943], [0.441, 6.525, 21.709], [8.55, 4.777, 23.724], [8.345, 6.404, 13.874], [7.105, 8.276, 22.201], [1.859, 4.773, 22.193], [1.753, 1.513, 20.155], [5.765, 10.198, 19.454], [6.624, 1.449, 16.417], [4.458, 4.691, 19.845], [4.44, 10.024, 23.299], [1.566, 9.698, 18.934], [7.592, 5.383, 15.373], [3.031, 3.061, 18.064], [5.746, 6.013, 16.377], [1.858, 1.275, 22.192], [9.694, 6.525, 23.296], [7.1, 6.082, 17.922], [5.738, 4.774, 23.668], [6.846, 1.354, 20.104], [4.441, 6.523, 23.298], [5.693, 3.024, 21.714], [10.184, 9.93, 19.35], [9.595, 9.887, 17.409], [6.418, 8.256, 19.846], [3.296, 8.274, 23.72], [10.449, 6.596, 14.344], [0.489, 1.275, 23.664], [4.427, 1.34, 19.592], [2.059, 7.86, 15.734], [2.735, 10.087, 14.258], [0.171, 2.744, 19.66], [2.968, 10.025, 21.909], [8.218, 10.026, 21.912], [5.737, 8.274, 23.674], [3.959, 9.087, 16.128], [5.822, 7.867, 16.135], [5.564, 10.449, 15.202], [2.469, 4.976, 16.501], [0.807, 1.586, 15.073], [4.62, 3.359, 13.848], [10.268, 6.253, 19.463], [4.191, 9.738, 18.24], [0.264, 3.588, 13.572], [6.961, 4.667, 20.115], [7.649, 10.473, 13.55], [6.038, 2.035, 14.049], [3.755, 7.317, 13.437], [8.143, 8.265, 17.31], [3.032, 2.473, 14.643], [8.605, 4.303, 17.036], [10.014, 0.991, 16.454], [9.486, 1.232, 19.796], [1.596, 8.214, 13.7]]}, "structure_after_r2SCAN": {"cell_angstrom": [10.5, 10.5, 29.0], "elements": "O O O Si O Si Si Si Si O O O Si O O Si O O Si O Si O O Si O Si O Si O Si O O O O O Si O O Si O Si O O O O O O Si O O O O O O O Si O Si Si Si Si O Si O O O O O Si O O O O Hf O Hf Hf O O O O O O O O O Hf Hf O O O Hf O Hf O O O O Hf O Hf O O O Hf O Hf Hf O O O O Hf Hf Hf O Hf Hf O Hf O O O Hf Hf Hf O O O Hf O Hf O O O O O O O O Hf O O O Gd O O O O Mg Gd O Gd O O O O Gd O Gd Mg O Gd", "tags": "1010011110010111110000110000100011111101010100100001000111101011010101002212212212222111212111222221221121112122122111121111221212211121211112221111111111111111111", "positions_angstrom": [[1.891, 4.966, 12.763], [8.64, 5.703, 7.556], [2.028, 9.725, 9.085], [5.654, 4.928, 6.746], [6.681, 10.021, 8.855], [5.34, 0.326, 8.582], [2.342, 0.291, 14.834], [3.005, 4.47, 11.706], [1.529, 4.775, 9.261], [6.353, 4.644, 8.192], [8.553, 8.902, 7.437], [8.424, 1.335, 16.228], [1.719, 0.686, 8.537], [8.331, 7.809, 14.862], [9.809, 6.618, 10.71], [8.776, 8.844, 13.654], [4.732, 0.718, 10.032], [10.353, 8.97, 13.599], [2.967, 1.622, 5.967], [2.766, 3.223, 5.656], [8.082, 9.222, 8.935], [2.188, 3.916, 8.025], [7.605, 7.76, 9.652], [1.963, 1.621, 11.388], [8.873, 7.211, 5.408], [7.969, 4.474, 8.402], [9.904, 9.843, 5.396], [2.728, 4.519, 6.61], [0.352, 4.215, 10.256], [0.227, 0.651, 5.937], [0.451, 7.987, 6.778], [4.494, 1.259, 5.474], [2.761, 5.138, 10.247], [9.258, 9.366, 10.103], [8.297, 4.51, 9.954], [3.33, 8.814, 8.818], [1.535, 1.648, 9.808], [9.183, 4.688, 12.395], [8.563, 2.838, 6.014], [2.819, 0.262, 11.701], [8.208, 5.837, 5.985], [4.882, 4.585, 14.692], [2.876, 1.287, 7.562], [6.498, 6.114, 13.212], [8.455, 3.114, 7.628], [5.592, 3.574, 5.88], [0.73, 1.894, 12.331], [9.53, 8.482, 6.224], [0.432, 0.506, 7.553], [6.58, 5.996, 5.937], [1.726, 0.815, 5.275], [3.975, 8.719, 10.347], [4.114, 5.325, 6.871], [0.811, 6.047, 8.564], [7.326, 1.817, 5.599], [8.786, 7.88, 10.764], [5.315, 10.047, 12.368], [4.224, 10.143, 11.175], [6.15, 0.033, 13.694], [1.43, 6.865, 7.312], [4.955, 5.768, 13.485], [1.761, 5.754, 6.161], [9.545, 5.01, 10.845], [3.072, 2.834, 11.646], [8.563, 4.352, 5.329], [4.497, 4.778, 12.236], [5.712, 1.647, 7.713], [4.403, 9.652, 7.917], [5.797, 2.002, 6.142], [8.37, 7.895, 12.326], [2.737, 7.598, 7.942], [9.898, 2.016, 5.633], [8.198, 2.224, 21.878], [9.672, 9.223, 23.263], [2.891, 0.079, 16.405], [9.673, 2.223, 23.263], [1.834, 7.473, 22.16], [1.537, 5.797, 18.316], [0.468, 3.971, 23.631], [2.947, 5.723, 21.875], [0.707, 1.293, 17.716], [5.668, 5.725, 21.681], [8.526, 0.475, 23.692], [3.275, 3.973, 23.689], [8.196, 5.726, 21.879], [6.824, 9.694, 17.733], [5.627, 2.188, 19.618], [2.905, 4.285, 18.574], [0.467, 7.474, 23.634], [9.606, 5.814, 17.225], [5.667, 9.224, 21.682], [2.747, -0.022, 18.497], [4.503, 5.529, 17.95], [0.912, 5.656, 16.363], [0.421, 2.223, 21.675], [5.716, 0.473, 23.638], [2.95, 2.224, 21.875], [8.527, 7.476, 23.692], [4.421, 2.222, 23.265], [1.541, 3.837, 20.034], [7.085, 0.475, 22.167], [3.274, 0.474, 23.688], [0.156, 3.515, 15.829], [9.22, 7.503, 19.512], [7.086, 3.974, 22.165], [6.191, 2.299, 17.585], [5.849, 5.468, 19.54], [1.837, 2.341, 16.384], [0.418, 9.222, 21.676], [9.571, 3.467, 18.918], [0.419, 5.724, 21.676], [8.528, 3.976, 23.691], [8.33, 5.987, 13.962], [7.083, 7.475, 22.168], [1.837, 3.972, 22.16], [1.742, 0.687, 20.114], [5.714, 9.416, 19.432], [6.644, 0.703, 16.497], [4.445, 3.907, 19.831], [4.418, 9.223, 23.266], [1.59, 8.911, 18.888], [7.639, 4.814, 15.348], [3.02, 2.327, 18.012], [5.788, 5.311, 16.397], [1.835, 0.474, 22.159], [9.672, 5.724, 23.263], [7.104, 5.292, 17.928], [5.716, 3.973, 23.636], [6.799, 0.56, 20.085], [4.419, 5.722, 23.266], [5.671, 2.223, 21.681], [10.235, 9.2, 19.395], [9.641, 9.163, 17.459], [6.401, 7.468, 19.791], [3.274, 7.473, 23.687], [10.422, 5.901, 14.437], [0.467, 0.474, 23.631], [4.4, 0.569, 19.529], [1.994, 7.205, 15.76], [2.734, 9.433, 14.12], [0.2, 1.973, 19.631], [2.946, 9.224, 21.876], [8.196, 9.224, 21.879], [5.715, 7.473, 23.64], [4.015, 8.38, 15.925], [5.912, 7.156, 16.168], [5.645, 9.89, 15.12], [2.453, 4.268, 16.48], [0.828, 0.82, 15.106], [4.536, 2.828, 13.801], [10.214, 5.504, 19.487], [4.201, 8.982, 18.16], [0.308, 3.6, 13.568], [6.94, 3.873, 20.099], [7.746, 10.11, 13.567], [6.024, 1.607, 14.047], [3.955, 6.979, 13.797], [8.114, 7.601, 17.409], [2.993, 1.84, 14.586], [8.597, 3.567, 17.016], [10.034, 0.249, 16.466], [9.49, 0.491, 19.775], [1.579, 7.462, 13.675]]}, "run_times": ["melt and quench of 2 cells with the learned potential PET-MAD, 64 runs (163 atoms): 2,871 to 4,697 s each on 4 vCPUs (AMD EPYC).", "r²SCAN relaxation in VASP, 126 runs (163 atoms): 988 to 4,144 s each on 16 vCPUs (AMD EPYC, Intel Xeon).", "HSE06 single point in VASP, 4 runs (163 atoms): 1,244 to 1,640 s each on 16 vCPUs (AMD EPYC, Intel Xeon)."]}